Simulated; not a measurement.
{"formula": "Ba3Al2Bi4", "space_group": "C2/c", "property": "refractive index and optical absorption", "method": {"name": "r²SCAN+rVV10 by independent particles, moved to HSE06's gap, without excitons, local fields, phonons or spin–orbit coupling", "program": "dft", "known_error": "In our test on PbTe, whose gap spin–orbit coupling nearly closes, this method falsely made it a solar cell of 28% efficiency."}, "notes": ["If p, d or f levels of Bi form a band edge, spin–orbit coupling mixes them, which can shrink the spread between polarisations.", "The onsets share the error of HSE06's gap. In our tests on 56 compounds of Tl, Pb or Bi, HSE06 without spin–orbit coupling missed the measured gap by 0.5 eV on average, and was usually too wide.", "The remaining notes are on the crystal's structure and ground state.", "The ground state's two gaps alone don't show whether spin–orbit coupling has inverted the bands.", "Without spin–orbit coupling, the gap in r²SCAN+rVV10 of a compound of Pb, Bi or Po can be far wider than the real one, as it is in PbTe and Bi₂Te₃.", "With spin–orbit coupling a gap in r²SCAN+rVV10 is usually too narrow, unless the bands are inverted, so it needn't be nearer the real one than the gap without."], "caution": "Some of these results are doubtful; see the notes after them.", "structure": {"cell": {"a": 14.538, "b": 11.579, "c": 8.141, "beta": 97}, "sites": [["Ba", "4e", 0, 0.0994, 0.25], ["Ba", "8f", 0.1409, 0.3806, 0.6154], ["Al", "8f", 0.2034, 0.1244, 0.94], ["Bi", "8f", 0.1073, 0.3168, 0.0324], ["Bi", "8f", 0.165, 0.0784, 0.6015]], "relaxed_in": "r²SCAN+rVV10", "starting_structure": "a calculated one from the Alexandria database"}, "values": {"refractive_index_at_long_wavelengths": 3.57, "electronic_permittivity": 12.7, "refractive_index_at_589_nm": 4.07, "refractive_index_at_589_nm_by_polarisation": {"at 3° from a": 3.81, "along b": 4.12, "nearly perpendicular to the ab plane": 4.28}, "birefringence_at_long_wavelengths": 0.192, "birefringence_at_589_nm": 0.472, "abbe_number": null, "onset_of_direct_absorption_at_1_per_μm_eV": 1.18, "onset_above_band_gap_eV": 0.41, "onset_of_direct_absorption_at_10_per_μm_eV": 1.38, "direct_absorption_at_589_nm_per_μm": 30, "efficiency_of_an_ideal_solar_cell_0.5_μm_thick_by_direct_absorption_percent": 20.1}, "ground_state": {"method": "r²SCAN+rVV10", "program": "dft", "energy_above_hull_meV_per_atom": 30, "magnetic_order": "none"}, "notes_on_the_results": {"notes": ["Spin–orbit coupling takes much of HSE06's gap, so this spectrum, which lacks it, may be far from the real one.", "Every transition is moved up by 0.10 eV, which makes the least direct gap 0.80 eV, as in HSE06. The band gap in HSE06 is 0.78 eV, and without phonons nothing is absorbed between the two.", "The transition across r²SCAN+rVV10's least direct gap, at Γ, is allowed: its Kane energy 2|p|²/m is 1.10 eV, as a mean over polarisations.", "Direct absorption that is under 1 per μm, but can still matter in a thick piece, begins at the least direct gap of 0.80 eV.", "Some polarisation reaches 1 per μm at 1.05 eV, and at 1.25 eV all of them do, a spread of 0.20 eV. The first polarisation lies at 22° from c and the last at 20° from a, 86° apart.", "Up to 8 eV, the mean ε₂, smoothed by 0.1 eV, has a peak of 16 at 3.1 eV.", "Light of 589 nm lies above the direct gap, so the index there is the real part of a complex one, which we haven't tested and which can change fast with the wavelength. The mean index doesn't rise from 656 nm to 486, where it is 4.05 and 3.78, so it has no Abbe number.", "Sunlight (AM1.5G) offers 55.8 mA/cm² above the band gap of 0.78 eV, of which a film 500 nm thick on a mirror, with no reflection at its front, absorbs 44.4. With only the radiative loss of a perfect absorber with that gap, a film's efficiency would be 20.1%.", "Spin–orbit coupling, which is left out, narrows the least direct gap by 0.46 eV, and may move the onsets by as much. A solar cell's efficiency could be far from this one.", "Spin–orbit coupling may invert these bands, which would make this spectrum's edge false."]}, "run_times": {"this_property": ["HSE06 single point with band energies (18 atoms, 3×3×3 k-mesh, bands at 7 k-points): 65 s on 32 vCPUs (Intel Xeon).", "r²SCAN+rVV10 single point with independent-particle optics (18 atoms, 50 k-points, 240 bands, k·p interpolation between the k-points): 77 s on 16 vCPUs (Intel Xeon).", "r²SCAN+rVV10 single point with independent-particle optics (18 atoms, 50 k-points, 1 k-point for the optics, 61 empty bands): 19 s on 16 vCPUs (AMD EPYC).", "Together these used 60 vCPU-minutes."]}}